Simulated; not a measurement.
{"formula": "Hf2Ru5B2Sb", "space_group": "P4/mbm", "property": "optical response and colour of a metal", "method": {"name": "r²SCAN", "program": "dft", "known_error": "In our tests on 21 metals, its reflectance near 633 nm missed the measured one by 4 percentage points in the median, but by 19 to 28 in copper, TiN and AuAl₂, and in an earlier test by 38 in VN."}, "notes": ["The spectrum is that of independent particles, without local fields or spin–orbit coupling. The free electrons' damping isn't calculated, but taken as 0.1 eV. The transitions between bands are smeared by 0.1 eV, and their lifetimes, which would smooth peaks and dips, are left out.", "A reflectance is a flat surface's at normal incidence, and the colour is that of its mirror reflection in daylight. They and ε are means over polarisations. The film is free-standing and has that mean ε, and the sunlight is AM1.5G. The sphere is far smaller than the wavelength, and a value for a range is a mean over photon energy.", "The lowest plasmon is taken as the first energy at which ε₁ rises through zero with an ε₂ under 2, or under 5 if that zero is sharp. The strongest peak of energy loss can lie far higher. Over 8 eV ε₁ often grazes zero, so the plasmon can be many eV wide, and another zero could have counted. Its energy hasn't been tested against measurement."], "structure": {"cell": {"a": 9.437, "c": 3.088}, "sites": [["Hf", "4g", 0.1751, 0.6751, 0], ["Ru", "2c", 0, 0.5, 0.5], ["Ru", "8j", 0.0707, 0.2196, 0.5], ["B", "4g", 0.379, 0.879, 0], ["Sb", "2a", 0, 0, 0]], "relaxed_in": "r²SCAN", "starting_structure": "a guess, made by putting other elements into another crystal's structure, and relaxing or resizing it with learned potentials"}, "values": {"unscreened_plasma_energy_of_free_electrons_eV": 2.7, "least_unscreened_plasma_energy_over_polarisations_eV": 1.53, "polarisation_of_plasmon_and_onset": "along c", "lowest_plasmon_eV": 23.08, "interband_onset_eV": null, "reflectance_percent": {"450 nm": 51, "550 nm": 48, "633 nm": 49, "650 nm": 49}, "permittivity_at_633_nm": {"ε1": 16, "ε2": 20}, "interband_ε2": {"0.5 eV": 18, "0.75 eV": 12, "1 eV": 13, "1.25 eV": 12, "1.5 eV": 13, "2 eV": 19, "3 eV": 22, "5 eV": 12}, "colour_CIELAB": {"L*": 75, "a*": 0, "b*": -2, "C*": 2}, "sunlight_absorbed_by_an_opaque_piece_percent": 52, "daylight_through_a_10_nm_film_percent": 20, "width_of_hyperbolic_range_eV": 0.0, "absorption_of_a_small_sphere_in_water_um2_per_um3": {"400 to 700 nm": 7.5, "700 to 1350 nm": 3.0}, "mean_interband_ε2_from_800_to_2500_nm": 13}, "ground_state": {"method": "r²SCAN", "program": "dft", "energy_above_hull_meV_per_atom": 0, "magnetic_order": "none"}, "notes_on_the_results": {"notes": ["The free electrons' plasma energy is 2.70 eV (1.5 across c and 4.1 along c). The plasmon is given for light polarised along c, where the crystal conducts best. That polarisation's ε₁ first rises through zero at 0.83 eV, but with an ε₂ of 6.4 that is too damped to count as a plasmon. The lowest zero that is sharp, or has little loss, is the plasmon at 23.08 eV.", "Up to 8 eV, the mean ε₂ of the transitions between bands has a local peak of 23 at 2.6 eV. For light polarised along c, the ε₂ of the transitions between bands is already over 1 at 0.3 eV, the lowest energy that is looked at, so no onset is given. A clear window, in which it stays under 1 just above the plasmon, is looked for only where the plasmon lies under 5 eV.", "At 633 nm, depending on the polarisation, it reflects 50% across c and 46% along c, a contrast of 4 points.", "Between 0.5 and 5 eV, a small sphere of it in water absorbs with its most prominent peak at 0.79 eV, where its cross-section for each volume is 6.1 μm² per μm³ and ε is −3.2 + 6.2i for the polarisation that absorbs most. By 5 eV that cross-section has risen further, to 37. The sphere's plasmon needs ε₁ near −3.5 and a small ε₂.", "From 0.49 eV to 0.82 eV, ε₁ is negative for one polarisation and positive for another, and that is the widest of several such stretches. But to count as hyperbolic it has to be larger in size than ε₂ in both, and no such range is 0.05 eV wide. Within that stretch it comes nearest at 0.77 eV, where ε is 14 + 16i across c and −5.1 + 6.2i along c."]}, "run_times": {"this_property": ["r²SCAN single point with independent-particle optics (20 atoms, 224 k-points, 112-point k-mesh for the optics, 310 bands, k·p interpolation between the k-points): 8.5 min on 4 vCPUs (Intel Xeon)."]}}